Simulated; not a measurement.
{"formula": "BaPr2In2O7", "space_group": "P4_2/mnm", "property": "phonon spectrum", "method": {"name": "harmonic phonons by finite displacements in r²SCAN", "program": "Our DFT code for the forces and phonopy 4.13 for the interpolation, with our own scripts for the force constants and sums", "known_error": "In our tests of r²SCAN on insulators without moments, the highest optical frequency at Γ, without any longitudinal shift, was typically 1.3% from the measured one (91 crystals) and the entropy at 298 K 1.2% (62), with nine in ten within about 6 and 4%, but one soft polar mode was 30% too low."}, "notes": ["The force constants are from frozen waves at 6 distinct wavevectors, on a superlattice that is at least 11 Å across.", "The LO–TO splitting is from Born charges and ε∞ found by perturbation theory in our DFT code with r²SCAN.", "The sums over the modes are given whether or not the crystal survives to each temperature, and leave out anharmonicity and thermal expansion.", "The sums also lack the part of the 4f electrons that are held in the core.", "An instability between the calculated wavevectors could be missed, as could a weak one to a uniform strain.", "The Debye temperature is that of a Debye spectrum with the same mean frequency, and can lie far from the usual one, which rests on the sound waves.", "The dispersion's lines are in the reciprocal axes of the conventional cell, and run from Γ up to the wave that doubles the primitive cell. A point with * is interpolated, which is least sure for the lowest branches, and can make a real mode imaginary. At ζ = 0 the longitudinal modes have their shift for that direction. Only the lowest and the highest modes are listed, and … stands for the rest.", "Our tests of these vibrations against measurement had no crystal with a partly filled 4f shell in the core.", "The remaining notes are on the crystal's structure and ground state.", "Pr is calculated as trivalent, with its 4f electrons held in the core, so their moment and levels are left out. Its PAW file is pslibrary's, regenerated with an added f projector that was set by agreement with VASP.", "Pr's filled 4f level can really lie above the anions' bands, and narrow the gap greatly.", "The gap in r²SCAN is usually too narrow, unless a real 4f level lies inside it."], "values": {"has_imaginary_modes": false, "highest_frequency_cm-1": 677, "optical_frequencies_at_gamma_cm-1": [45, 45, 47, 47, 73, 73, 73, 73, 74, 77, 80, 86, 86, 86, 88, 88, 93, 98, 113, 114, 116, 118, 123, 124, 124, 124, 130, 131, 131, 134, 134, 136, 140, 140, 145, 146, 146, 147, 147, 151, 151, 151, 156, 156, 156, 160, 160, 160, 169, 169, 171, 172, 180, 183, 183, 191, 200, 202, 210, 210, 219, 219, 219, 222, 224, 233, 244, 249, 249, 250, 250, 251, 251, 251, 253, 255, 258, 258, 258, 259, 259, 265, 266, 266, 274, 274, 277, 277, 277, 279, 283, 288, 298, 298, 305, 305, 308, 310, 310, 316, 337, 339, 353, 354, 373, 373, 376, 376, 382, 382, 421, 425, 428, 440, 440, 445, 445, 464, 464, 466, 466, 472, 472, 526, 526, 537, 551, 551, 553, 553, 614, 616, 616, 616, 617, 617, 624, 673, 673, 677, 677], "frequencies_at_zone_boundary_cm-1": {"Z": [23, 23, 25, 25, 43, 43, 62, 62, 64, 64, 76, 76, 76, 76, 88, 88, 88, 88, 94, 94, 114, 114, 117, 117, 120, 120, 120, 120, 127, 127, 130, 130, 137, 137, 138, 138, 146, 146, 146, 146, 146, 146, 146, 146, 151, 151, 154, 154, 161, 161, 169, 169, 169, 169, 175, 175, 183, 183, 201, 201, 204, 204, 210, 210, 219, 219, 226, 226, 240, 240, 250, 250, 250, 250, 251, 251, 253, 253, 258, 258, 259, 259, 259, 259, 265, 265, 274, 274, 275, 275, 277, 277, 283, 283, 299, 299, 304, 304, 309, 309, 313, 313, 338, 338, 353, 353, 376, 376, 376, 376, 379, 379, 419, 419, 427, 427, 441, 441, 445, 445, 464, 464, 468, 468, 470, 470, 526, 526, 551, 551, 553, 553, 613, 613, 616, 616, 617, 617, 625, 625, 673, 673, 677, 677], "M": [56, 56, 65, 65, 68, 68, 79, 79, 80, 80, 81, 81, 82, 82, 88, 88, 89, 89, 96, 96, 100, 100, 102, 102, 104, 104, 112, 112, 115, 115, 116, 116, 127, 127, 136, 136, 137, 137, 138, 138, 144, 144, 146, 146, 161, 161, 173, 173, 185, 185, 186, 186, 187, 187, 194, 194, 199, 199, 212, 212, 217, 217, 221, 221, 230, 230, 232, 232, 234, 234, 236, 236, 236, 236, 247, 247, 253, 253, 274, 274, 274, 274, 275, 275, 279, 279, 284, 284, 291, 291, 292, 292, 293, 293, 297, 297, 306, 306, 307, 307, 318, 318, 319, 319, 360, 360, 364, 364, 378, 378, 379, 379, 388, 388, 391, 391, 473, 473, 490, 490, 500, 500, 509, 509, 512, 512, 536, 536, 548, 548, 554, 554, 598, 598, 616, 616, 616, 616, 624, 624, 652, 652, 662, 662], "A": [56, 56, 66, 66, 67, 67, 80, 80, 80, 80, 81, 81, 82, 82, 88, 88, 89, 89, 96, 96, 102, 102, 102, 102, 104, 104, 110, 110, 111, 111, 118, 118, 130, 130, 135, 135, 137, 137, 138, 138, 144, 144, 146, 146, 160, 160, 176, 176, 182, 182, 184, 184, 193, 193, 195, 195, 197, 197, 213, 213, 215, 215, 221, 221, 230, 230, 232, 232, 234, 234, 236, 236, 240, 240, 248, 248, 249, 249, 274, 274, 274, 274, 275, 275, 279, 279, 284, 284, 291, 291, 291, 291, 293, 293, 301, 301, 305, 305, 306, 306, 318, 318, 320, 320, 359, 359, 364, 364, 374, 374, 384, 384, 387, 387, 391, 391, 475, 475, 487, 487, 500, 500, 508, 508, 514, 514, 536, 536, 548, 548, 554, 554, 598, 598, 616, 616, 616, 616, 624, 624, 652, 652, 662, 662], "X": [60, 60, 62, 62, 63, 63, 72, 72, 73, 73, 78, 78, 83, 83, 84, 84, 91, 91, 96, 96, 99, 99, 102, 102, 107, 107, 114, 114, 114, 114, 127, 127, 128, 128, 146, 146, 152, 152, 159, 159, 161, 161, 167, 167, 175, 175, 176, 176, 180, 180, 183, 183, 191, 191, 191, 191, 199, 199, 200, 200, 202, 202, 203, 203, 207, 207, 226, 226, 228, 228, 233, 233, 235, 235, 242, 242, 242, 242, 243, 243, 248, 248, 256, 256, 266, 266, 268, 268, 282, 282, 290, 290, 295, 295, 304, 304, 305, 305, 323, 323, 328, 328, 338, 338, 348, 348, 351, 351, 381, 381, 389, 389, 401, 401, 404, 404, 468, 468, 483, 483, 497, 497, 502, 502, 519, 519, 524, 524, 529, 529, 536, 536, 545, 545, 550, 550, 658, 658, 664, 664, 668, 668, 671, 671], "R": [60, 60, 62, 62, 63, 63, 70, 70, 77, 77, 78, 78, 79, 79, 84, 84, 93, 93, 95, 95, 100, 100, 101, 101, 107, 107, 114, 114, 115, 115, 122, 122, 132, 132, 147, 147, 151, 151, 158, 158, 160, 160, 169, 169, 175, 175, 178, 178, 181, 181, 186, 186, 189, 189, 190, 190, 199, 199, 199, 199, 199, 199, 206, 206, 207, 207, 226, 226, 227, 227, 233, 233, 235, 235, 241, 241, 244, 244, 244, 244, 246, 246, 257, 257, 267, 267, 267, 267, 282, 282, 291, 291, 296, 296, 302, 302, 306, 306, 322, 322, 329, 329, 338, 338, 348, 348, 351, 351, 382, 382, 388, 388, 402, 402, 403, 403, 470, 470, 481, 481, 497, 497, 502, 502, 520, 520, 524, 524, 529, 529, 536, 536, 546, 546, 550, 550, 658, 658, 664, 664, 668, 668, 671, 671]}, "dispersion_cm-1": {"(ζ, 0, 0)": {"ζ = 0": [0, 0, 0, 45, 45, 47, 47, 73, 73, 73, 74, 77, 77, 80, 85, 86, 86, 88, 88, 93, 98, 113, "…", 624, 653, 673, 674, 677, 677], "ζ = 1/4*": [40, 41, 47, 56, 57, 61, 67, 68, 72, 75, 76, 77, 78, 82, 87, "…", 654, 671, 672, 675, 676], "ζ = 1/2": [60, 60, 62, 62, 63, 63, 72, 72, 73, 73, 78, 78, 83, 83, 84, 84, 91, 91, 96, 96, 99, 99, 102, 102, 107, 107, 114, 114, 114, 114, "…", 550, 550, 658, 658, 664, 664, 668, 668, 671, 671]}, "(ζ, ζ, 0)": {"ζ = 0": [0, 0, 0, 45, 45, 47, 47, 73, 73, 73, 74, 77, 77, 80, 85, 86, 86, 88, 88, 93, 98, 113, "…", 624, 653, 673, 674, 677, 677], "ζ = 1/4*": [50, 56, 57, 58, 64, 65, 66, 71, 71, 76, 77, 81, 81, 87, 87, "…", 661, 663, 668, 669, 674], "ζ = 1/2": [56, 56, 65, 65, 68, 68, 79, 79, 80, 80, 81, 81, 82, 82, 88, 88, 89, 89, 96, 96, 100, 100, 102, 102, 104, 104, 112, 112, 115, 115, "…", 616, 616, 616, 616, 624, 624, 652, 652, 662, 662]}, "(0, 0, ζ)": {"ζ = 0": [0, 0, 0, 45, 45, 47, 47, 73, 73, 73, 73, 74, 77, 80, 85, 86, 86, 88, 88, 93, 98, 113, 116, "…", 617, 617, 624, 625, 673, 673, 677, 677], "ζ = 1/4*": [12, 12, 22, 35, 35, 55, 55, 63, 69, 69, 75, 75, 75, 77, 87, 87, 88, 88, 94, 94, 104, 113, "…", 617, 617, 624, 625, 673, 673, 677, 677], "ζ = 1/2": [23, 23, 25, 25, 43, 43, 62, 62, 64, 64, 76, 76, 76, 76, 88, 88, 88, 88, 94, 94, 114, 114, 117, 117, 120, 120, 120, 120, 127, 127, "…", 616, 616, 617, 617, 625, 625, 673, 673, 677, 677]}}, "density_of_states": {"bin_width_cm-1": 40, "percent_of_modes": [0, 8, 12, 10, 11, 10, 12, 8, 4, 5, 2, 3, 4, 5, 1, 1, 5]}, "mean_frequency_cm-1": 273, "mean_frequency_by_element_cm-1": {"Ba": 92, "Pr": 141, "In": 187, "O": 362}, "debye_temperature_of_the_mean_frequency_K": 524, "widest_gap_cm-1": 0, "zero_point_energy_meV_per_atom": 50.8, "vibrational_free_energy_meV_per_atom": {"50 K": 51, "100 K": 48, "200 K": 35, "298 K": 13, "600 K": -93, "1000 K": -291}, "vibrational_entropy_J_per_K_mol_atoms": {"50 K": 2.2, "100 K": 7.4, "200 K": 17.5, "298 K": 25.3, "600 K": 41.1, "1000 K": 53.5}, "isochoric_heat_capacity_J_per_K_mol_atoms": {"50 K": 4.6, "100 K": 10.9, "200 K": 18.0, "298 K": 21.0, "600 K": 23.8, "1000 K": 24.5}, "isochoric_specific_heat_at_298_K_J_per_g_K": 0.332, "mean_on_site_force_constant_N_per_m": {"Ba": 86, "Pr": 206, "In": 298, "O": 146}, "rms_displacement_along_one_axis_at_298_K_Å": {"Ba": 0.095, "Pr": 0.069, "In": 0.063, "O": 0.094}, "rms_displacement_along_one_axis_at_0_K_Å": {"Ba": 0.039, "Pr": 0.032, "In": 0.032, "O": 0.061}, "rms_displacement_by_axis_at_298_K_Å": {"Ba": {"c": 0.087, "perpendicular to c": 0.098}, "Pr": {"c": 0.065, "perpendicular to c": 0.071}, "In": {"c": 0.071, "perpendicular to c": 0.059}, "O": {"c": 0.096, "perpendicular to c": 0.093}}}, "structure": {"cell": {"a": 5.926, "c": 20.67}, "sites": [["Ba", "4f", 0.241, 0.241, 0], ["Pr", "8j", 0.2237, 0.2237, 0.1847], ["In", "8j", 0.2417, 0.2417, 0.398], ["O", "4e", 0, 0, 0.0913], ["O", "4e", 0, 0, 0.366], ["O", "4g", 0.2971, 0.7029, 0], ["O", "8h", 0, 0.5, 0.1153], ["O", "8j", 0.3165, 0.3165, 0.2898]], "relaxed_in": "r²SCAN", "starting_structure": "a calculated one from the Materials Project"}, "ground_state": {"method": "r²SCAN", "program": "our DFT code", "energy_above_hull_meV_per_atom": 0, "magnetic_order_without_4f_moments": "none"}, "notes_on_the_results": {"notes": ["The optical frequencies at Γ are without the shift of the longitudinal modes, which takes none above the highest.", "The zone's boundary is listed only where a wave doubles the cell. The softest mode there has 38% of its kinetic energy on Pr, 29% on In, 18% on Ba and 14% on O, and moves the atoms mostly perpendicular to c.", "The spectrum has no gap wider than 6 cm⁻¹."]}, "run_times": {"this_property": ["Our DFT code, r²SCAN single point, 96 runs: from 32 s (48 atoms, 64 k-points) to 6.8 min (96 atoms, 32 k-points) on 16 vCPUs, summing to 4.3 h.", "Our DFT code, r²SCAN DFPT permittivity and Born charges with their ground state (48 atoms, 16 k-points, 36-point k-mesh for the field's response in a reduced basis): 28 min on 16 vCPUs (Intel Xeon).", "phonopy, phonon spectrum and thermal properties from given force constants (48 atoms): 6 s on 4 vCPUs (AMD EPYC).", "phonopy, phonon density of states from given force constants (48 atoms): 3 s on 4 vCPUs (AMD EPYC).", "phonopy, phonon dispersion from given force constants (48 atoms): 2 s on 4 vCPUs (AMD EPYC).", "Together these used 76 vCPU-hours."]}}